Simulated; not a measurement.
{"formula": "DyAsO4", "space_group": "I4_1/amd", "property": "phonon spectrum", "method": {"name": "harmonic phonons by finite displacements in r²SCAN", "program": "Our DFT code for the forces and phonopy 4.13 for the interpolation, with our own scripts for the force constants and sums", "known_error": "In our tests of r²SCAN on insulators without moments, the highest optical frequency at Γ, without any longitudinal shift, was typically 1.3% from the measured one (91 crystals) and the entropy at 298 K 1.2% (62), with nine in ten within about 6 and 4%, but one soft polar mode was 30% too low."}, "notes": ["The force constants are from frozen waves at 4 distinct wavevectors, on a superlattice that is at least 11 Å across.", "The LO–TO splitting is from Born charges and ε∞ found by perturbation theory in our DFT code with r²SCAN.", "The optical frequencies at Γ are without the shift of the longitudinal modes.", "The sums over the modes are given whether or not the crystal survives to each temperature, and leave out anharmonicity and thermal expansion.", "The sums also lack the part of the 4f electrons that are held in the core.", "An instability between the calculated wavevectors could be missed, as could a weak one to a uniform strain.", "The Debye temperature is that of a Debye spectrum with the same mean frequency, and can lie far from the usual one, which rests on the sound waves.", "The dispersion's lines are in the reciprocal axes of the conventional cell, and run from Γ up to the wave that doubles the primitive cell. A point with * is interpolated, which is least sure for the lowest branches, and can make a real mode imaginary. At ζ = 0 the longitudinal modes have their shift for that direction.", "Wavevectors q are in the reciprocal axes of the conventional cell.", "Our tests of these vibrations against measurement had no crystal with a partly filled 4f shell in the core.", "The remaining notes are on the crystal's structure and ground state.", "Dy is calculated as trivalent, with its 4f electrons held in the core, so their moment and levels are left out. Its PAW file is pslibrary's, regenerated with an added f projector that was set by agreement with VASP.", "The gap in r²SCAN is usually too narrow, but the 4f levels that are left out, above all Pr's and Tb's, can really lie inside a wide gap, and make the real one narrower still."], "values": {"has_imaginary_modes": false, "highest_frequency_cm-1": 945, "optical_frequencies_at_gamma_cm-1": [92, 113, 113, 132, 158, 158, 180, 180, 200, 228, 233, 243, 245, 245, 303, 303, 333, 333, 339, 401, 428, 428, 445, 488, 498, 793, 793, 824, 824, 854, 876, 878, 890], "highest_longitudinal_frequency_at_gamma_cm-1": 938, "frequencies_at_zone_boundary_cm-1": {"q = (0, 0, 1)": [55, 55, 107, 107, 129, 129, 172, 172, 173, 173, 190, 190, 235, 235, 269, 269, 272, 272, 276, 276, 342, 342, 435, 435, 448, 448, 483, 483, 790, 790, 832, 832, 876, 876, 909, 909], "q = (1/2, 0, 1/2)": [73, 100, 111, 120, 135, 135, 136, 155, 173, 180, 192, 202, 224, 236, 238, 258, 272, 283, 291, 315, 353, 375, 385, 419, 421, 441, 509, 528, 795, 822, 824, 831, 858, 877, 880, 935], "q = (1/2, 1/2, 0)": [92, 92, 116, 116, 139, 139, 153, 153, 175, 175, 177, 177, 239, 239, 242, 242, 263, 263, 296, 296, 372, 372, 414, 414, 455, 455, 486, 486, 810, 810, 867, 867, 873, 873, 884, 884]}, "dispersion_cm-1": {"(ζ, 0, 0)": {"ζ = 0": [0, 0, 0, 92, 113, 113, 132, 158, 158, 180, 200, 221, 228, 233, 243, 245, 245, 303, 303, 333, 339, 394, 401, 428, 428, 445, 488, 498, 793, 824, 824, 854, 876, 878, 890, 902], "ζ = 1/2*": [39, 71, 112, 118, 129, 132, 141, 155, 174, 177, 191, 192, 236, 237, 244, 249, 249, 274, 294, 313, 343, 376, 416, 433, 434, 465, 479, 493, 792, 820, 828, 860, 873, 882, 883, 908], "ζ = 1": [55, 55, 107, 107, 129, 129, 172, 172, 173, 173, 190, 190, 235, 235, 269, 269, 272, 272, 276, 276, 342, 342, 435, 435, 448, 448, 483, 483, 790, 790, 832, 832, 876, 876, 909, 909]}, "(ζ, ζ, 0)": {"ζ = 0": [0, 0, 0, 92, 113, 113, 132, 158, 158, 180, 200, 221, 228, 233, 243, 245, 245, 303, 303, 333, 339, 394, 401, 428, 428, 445, 488, 498, 793, 824, 824, 854, 876, 878, 890, 902], "ζ = 1/4*": [52, 66, 83, 109, 120, 126, 132, 163, 164, 177, 193, 205, 236, 238, 239, 242, 246, 291, 291, 325, 349, 398, 399, 425, 426, 468, 478, 496, 798, 820, 841, 859, 874, 877, 884, 900], "ζ = 1/2": [92, 92, 116, 116, 139, 139, 153, 153, 175, 175, 177, 177, 239, 239, 242, 242, 263, 263, 296, 296, 372, 372, 414, 414, 455, 455, 486, 486, 810, 810, 867, 867, 873, 873, 884, 884]}, "(0, 0, ζ)": {"ζ = 0": [0, 0, 0, 92, 113, 113, 132, 158, 158, 180, 180, 200, 228, 243, 245, 245, 303, 303, 303, 333, 333, 339, 401, 428, 428, 488, 498, 518, 793, 793, 824, 824, 876, 878, 890, 938], "ζ = 1/2*": [69, 69, 99, 99, 125, 137, 137, 150, 162, 193, 193, 210, 214, 242, 246, 252, 252, 304, 304, 318, 349, 349, 403, 417, 417, 446, 512, 530, 794, 794, 824, 824, 861, 878, 882, 944], "ζ = 1": [55, 55, 107, 107, 129, 129, 172, 172, 173, 173, 190, 190, 235, 235, 269, 269, 272, 272, 276, 276, 342, 342, 435, 435, 448, 448, 483, 483, 790, 790, 832, 832, 876, 876, 909, 909]}}, "density_of_states": {"bin_width_cm-1": 50, "percent_of_modes": [1, 5, 14, 13, 10, 10, 4, 5, 9, 3, 3, 0, 0, 0, 0, 2, 8, 9, 3]}, "mean_frequency_cm-1": 390, "mean_frequency_by_element_cm-1": {"Dy": 144, "As": 343, "O": 464}, "debye_temperature_of_the_mean_frequency_K": 749, "widest_gap_cm-1": 259, "branch_groups": [{"branches": 28, "range_cm-1": [0, 531], "kinetic_energy_percent": {"O": 61, "Dy": 21, "As": 18}}, {"branches": 8, "range_cm-1": [790, 945], "kinetic_energy_percent": {"O": 87, "As": 13}}], "zero_point_energy_meV_per_atom": 72.6, "vibrational_free_energy_meV_per_atom": {"50 K": 72, "100 K": 71, "200 K": 61, "298 K": 45, "600 K": -42, "1000 K": -210}, "vibrational_entropy_J_per_K_mol_atoms": {"50 K": 1.2, "100 K": 5.0, "200 K": 13.1, "298 K": 19.7, "600 K": 34.2, "1000 K": 46.2}, "isochoric_heat_capacity_J_per_K_mol_atoms": {"50 K": 3.0, "100 K": 8.4, "200 K": 14.9, "298 K": 18.3, "600 K": 22.6, "1000 K": 24.0}, "isochoric_specific_heat_at_298_K_J_per_g_K": 0.365, "mean_on_site_force_constant_N_per_m": {"Dy": 241, "As": 807, "O": 272}, "rms_displacement_along_one_axis_at_298_K_Å": {"Dy": 0.064, "As": 0.062, "O": 0.09}, "rms_displacement_along_one_axis_at_0_K_Å": {"Dy": 0.03, "As": 0.033, "O": 0.058}, "rms_displacement_by_axis_at_298_K_Å": {"Dy": {"c": 0.057, "perpendicular to c": 0.067}, "As": {"c": 0.053, "perpendicular to c": 0.066}, "O": {"c": 0.076, "perpendicular to c": 0.096}}}, "structure": {"origin_choice": 2, "cell": {"a": 7.058, "c": 6.285}, "sites": [["Dy", "4a", 0, 0.75, 0.125], ["As", "4b", 0, 0.25, 0.375], ["O", "16h", 0, 0.0684, 0.2005]], "relaxed_in": "r²SCAN", "starting_structure": "a measured one from the Crystallography Open Database"}, "measured": ["The measured highest Raman-active phonon that isn't an LO mode is 893 cm⁻¹, the highest Raman-active mode, at room temperature, by Raman scattering, on a single crystal (Barros de Oliveira, thesis, 2012).", "A measured frequency includes anharmonicity, which a harmonic one leaves out, and a mode that the measurement doesn't see can lie higher."], "ground_state": {"method": "r²SCAN", "program": "our DFT code", "energy_above_hull_meV_per_atom": 0, "magnetic_order_without_4f_moments": "none"}, "notes_on_the_results": {"notes": ["The zone's boundary is listed only where a wave doubles the cell. The softest mode there has 64% of its kinetic energy on Dy, 21% on As and 15% on O, and moves the atoms mostly perpendicular to c. Dy moves furthest."]}, "run_times": {"this_property": ["Our DFT code, r²SCAN single point, 28 runs: from 9 s (12 atoms, 4×4×4 k-mesh) to 32 s (24 atoms, 32 k-points) on 4 vCPUs, summing to 12 min.", "Our DFT code, r²SCAN DFPT permittivity and Born charges with their ground state (12 atoms, 4×4×4 k-mesh, 4×4×4 k-mesh for the field's response in a reduced basis, 8×8×8 k-mesh for the sum of the electric susceptibility): 4.7 min on 4 vCPUs (AMD EPYC 7R43).", "phonopy, phonon spectrum and thermal properties from given force constants (12 atoms): 4 s on 4 vCPUs (Intel Xeon).", "phonopy, phonon density of states from given force constants (12 atoms): 2 s on 4 vCPUs (Intel Xeon).", "phonopy, phonon dispersion from given force constants (12 atoms): 1 s on 4 vCPUs (Intel Xeon).", "Together these used 66 vCPU-minutes."]}}